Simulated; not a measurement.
{"formula": "LiBiPd2O4", "space_group": "P4/nmm", "property": "Seebeck coefficient against doping and temperature", "of": {"carriers": "electrons"}, "method": {"name": "Boltzmann equation at a constant relaxation time, on r²SCAN's bands with spin–orbit coupling", "program": "The DFT code and BoltzTraP2 26.3.1", "known_error": "In our tests on 18 doped crystals with gaps under 1 eV in r²SCAN, it missed 76 measured coefficients by 24 μV/K in the median, and nine in ten by under 100."}, "notes": ["BoltzTraP2 interpolated the bands from 110 k-points that symmetry leaves distinct, and misses further points near the edges by about 1 meV.", "The undoped values hang on the gap, and the coefficient above all on the assumption that electrons and holes have the same relaxation time. At 300 K they hold only for a perfect crystal, since a real one's defects can outnumber so few carriers. At 300 K the coefficient can be tens of μV/K off, since the sums count no state over 18 kT from the Fermi level.", "Each mass is that of one parabolic band with as many electrons and the same conductivity or Seebeck coefficient. Those are of the electrons alone, and count the undoped crystal's own among them.", "The values without an axis are for grains of all orientations side by side.", "While one sign of carrier conducts, the coefficient depends on how the relaxation time changes with energy, and not on its length. The second set of values has scattering in proportion to the density of states, which in doped crystals missed measurements by more, nearly always falling short, and sometimes had the wrong sign.", "The highest power factor is sought among the dopings of 10¹⁷ to 10²¹ per cm³ that give the coefficient the carriers' own sign, and leave the Fermi level within 0.5 eV of the gap.", "Doping only moves the Fermi level in the static crystal's bands, which is crude at 10²¹ per cm³. Phonon drag and polarons are left out, and whether the crystal can be so doped or so heated isn't calculated."], "caution": "Some of these results are doubtful; see the notes after them.", "structure": {"origin_choice": 2, "cell": {"a": 6.906, "c": 4.364}, "sites": [["Li", "2a", 0.75, 0.25, 0], ["Bi", "2c", 0.25, 0.25, -0.0103], ["Pd", "4e", 0, 0, 0.5], ["O", "8i", 0.25, 0.5239, 0.2622]], "relaxed_in": "r²SCAN", "starting_structure": "a measured one from the Crystallography Open Database"}, "values": {"net_doping_per_cm3": [1e+18, 1e+19, 1e+20, 1e+21], "seebeck_coefficient_microvolt_per_K": {"300 K": [-463, -269, -104, -27], "600 K": [-527, -359, -175, -57], "900 K": [-231, -378, -227, -87]}, "seebeck_coefficient_with_scattering_by_density_of_states_microvolt_per_K": {"300 K": [-411, -219, -66, 1], "600 K": [-477, -302, -122, 1], "900 K": [-244, -324, -163, -11]}, "seebeck_coefficient_by_axis_microvolt_per_K": {"a": {"300 K": [-463, -269, -103, -27], "600 K": [-532, -359, -174, -56], "900 K": [-271, -383, -226, -87]}, "c": {"300 K": [-462, -268, -104, -28], "600 K": [-514, -359, -175, -59], "900 K": [-150, -364, -228, -88]}}, "conductivity_over_relaxation_time_1e18_per_ohm_m_s": {"300 K": [0.054, 0.54, 5.1, 35], "600 K": [0.053, 0.5, 4.8, 33], "900 K": [0.2, 0.49, 4.3, 30]}, "conductivity_over_relaxation_time_by_axis_1e18_per_ohm_m_s": {"a": {"300 K": [0.058, 0.58, 5.4, 37], "600 K": [0.056, 0.53, 5.1, 35], "900 K": [0.2, 0.52, 4.5, 31]}, "c": {"300 K": [0.048, 0.47, 4.5, 31], "600 K": [0.047, 0.44, 4.2, 30], "900 K": [0.19, 0.44, 3.7, 27]}}, "undoped_seebeck_coefficient_microvolt_per_K": {"300 K": -328, "600 K": -199, "900 K": -165}, "undoped_seebeck_coefficient_with_scattering_by_density_of_states_microvolt_per_K": {"300 K": -410, "600 K": -244, "900 K": -196}, "undoped_seebeck_coefficient_by_axis_microvolt_per_K": {"a": {"300 K": -468, "600 K": -274, "900 K": -211}, "c": {"300 K": -68, "600 K": -56, "900 K": -74}}, "undoped_conductivity_over_relaxation_time_1e18_per_ohm_m_s": {"300 K": 1.7e-05, "600 K": 0.015, "900 K": 0.18}, "undoped_conductivity_over_relaxation_time_by_axis_1e18_per_ohm_m_s": {"a": {"300 K": 1.6e-05, "600 K": 0.015, "900 K": 0.18}, "c": {"300 K": 1.8e-05, "600 K": 0.015, "900 K": 0.18}}, "undoped_carriers_of_each_sign_per_cm3": {"300 K": 200000000000000.0, "600 K": 1.9e+17, "900 K": 2.7e+18}, "fermi_level_above_the_conduction_band_bottom_eV": {"300 K": [-0.08, -0.01, 0.09, 0.36], "600 K": [-0.21, -0.08, 0.06, 0.34], "900 K": [-0.27, -0.18, 0.01, 0.31]}, "conductivity_mass_in_electron_masses": {"300 K": [0.52, 0.52, 0.55, 0.8], "600 K": [0.56, 0.57, 0.59, 0.85], "900 K": [0.63, 0.63, 0.66, 0.95]}, "seebeck_mass_in_electron_masses": {"300 K": [0.79, 0.79, 0.81, 0.9], "600 K": [0.81, 0.81, 0.83, 0.96], "900 K": [0.85, 0.85, 0.87, 1.0]}, "highest_power_factor_over_relaxation_time_1e10_W_per_m_K2_s": {"300 K": 5.7, "600 K": 15, "900 K": 26}, "doping_at_that_power_factor_per_cm3": {"300 K": 6e+19, "600 K": 2e+20, "900 K": 3e+20}, "seebeck_coefficient_at_that_power_factor_microvolt_per_K": {"300 K": -133, "600 K": -138, "900 K": -143}, "gap_of_these_bands_eV": 0.6}, "ground_state": {"method": "r²SCAN", "program": "dft", "energy_above_hull_meV_per_atom": 0, "magnetic_order": "none"}, "notes_on_the_results": {"notes": ["The undoped crystal's own electrons and holes change the coefficient by 10 μV/K or more up to 10¹⁸ per cm³ at 600 K and up to 10¹⁹ at 900 K, and the second set's often at heavier doping and lower temperature too. Those values hang on the gap, and on giving electrons and holes the same relaxation time. r²SCAN usually makes a gap too narrow. HSE06 gives these bands a gap of 1.66 eV.", "The bands have a gap of 0.60 eV, against a gap of 0.60 eV without spin–orbit coupling.", "Within 0.3 eV of their bottom, the conduction bands have minima at A (one valley, shared by 2 bands). Valleys with a barrier of under 15 meV between them count as one.", "The remaining notes are on the crystal's structure and ground state.", "In our tests on compounds of Rh, Ir, Pd, Pt or Au with oxygen or a halogen, so narrow a gap in r²SCAN was typically 45 to 65% narrower than HSE06's, which may itself be too wide."]}, "run_times": {"this_property": ["r²SCAN+SOC single point with band energies, 3 runs (16 atoms, 90 k-points): from 14 s (bands at 35 k-points) to 33 s (bands at 81 k-points) on 16 vCPUs (Intel Xeon), summing to 66 s.", "BoltzTraP2, band interpolation and Boltzmann transport (16 atoms, 9 bands, 110 irreducible k-points): 3 s on 4 vCPUs (AMD EPYC).", "BoltzTraP2, band interpolation and search for valleys (16 atoms, 9 bands, 110 irreducible k-points): 2 s on 4 vCPUs (AMD EPYC).", "Together these used 18 vCPU-minutes."]}}